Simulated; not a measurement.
{"formula": "C15H12N6OPbS2", "space_group": "P-1", "property": "spin–orbit splittings at the band edges", "method": {"name": "r²SCAN with spin–orbit coupling", "program": "dft", "known_error": "In our tests on 11 semiconductors with no atom heavier than tellurium, r²SCAN's split-off energies were typically 5% under the measured ones (in Carrier and Wei, arXiv:cond-mat/0403409), while its gaps are usually too narrow, and its spin splittings have had only one test against measurement (Sakano et al., arXiv:1205.3005)."}, "notes": ["The bands, and so the gap, were made self-consistent with spin–orbit coupling, with no atom moved.", "The crystal has an inversion, which with time reversal keeps every level twofold, so no band's spins are split.", "Coordinates of k are in the reciprocal axes of the conventional cell.", "The remaining notes are on the crystal's structure and ground state.", "The gap in r²SCAN+rVV10 is typically 20 to 30% too narrow, by our tests."], "structure": {"cell": {"a": 8.81, "b": 8.954, "c": 10.921, "alpha": 84.27, "beta": 89.14, "gamma": 84.11}, "sites": [["Pb", "2i", 0.1286, 0.288, 0.2104], ["C", "2i", 0.0249, 0.8872, 0.1745], ["C", "2i", 0.0423, 0.167, 0.9247], ["C", "2i", 0.0731, 0.0671, 0.7229], ["C", "2i", 0.1072, 0.7607, 0.5469], ["C", "2i", 0.1579, 0.5896, 0.386], ["C", "2i", 0.1784, 0.4763, 0.8887], ["C", "2i", 0.1818, 0.898, 0.1696], ["C", "2i", 0.1864, 0.8, 0.9739], ["C", "2i", 0.1956, 0.1629, 0.6785], ["C", "2i", 0.2143, 0.6924, 0.4574], ["C", "2i", 0.2638, 0.8527, 0.068], ["C", "2i", 0.3686, 0.7149, 0.4469], ["C", "2i", 0.3916, 0.5374, 0.2957], ["C", "2i", 0.4084, 0.0972, 0.3439], ["C", "2i", 0.4575, 0.6366, 0.3636], ["O", "2i", -0.0051, 0.6949, 0.5831], ["N", "2i", 0.0356, 0.7918, 0.9769], ["N", "2i", 0.0472, 0.9424, 0.6809], ["N", "2i", 0.0768, 0.5165, 0.8199], ["N", "2i", 0.1376, 0.8921, 0.5878], ["N", "2i", 0.2443, 0.5131, 0.3075], ["N", "2i", 0.3316, 0.0627, 0.4291], ["H", "2i", 0.0395, 0.5674, 0.3936], ["H", "2i", 0.1645, 0.1745, 0.926], ["H", "2i", 0.1872, 0.1929, 0.5793], ["H", "2i", 0.1871, 0.2659, 0.7244], ["H", "2i", 0.2175, 0.956, 0.5427], ["H", "2i", 0.2382, 0.9371, 0.2461], ["H", "2i", 0.246, 0.7634, 0.8929], ["H", "2i", 0.308, 0.1002, 0.6955], ["H", "2i", 0.3862, 0.8573, 0.0619], ["H", "2i", 0.4189, 0.7899, 0.5029], ["H", "2i", 0.4221, 0.3502, 0.6474], ["H", "2i", 0.4586, 0.4734, 0.2309], ["S", "2i", 0.3193, 0.4156, 0.9797], ["S", "2i", 0.5062, 0.1472, 0.2215]], "relaxed_in": "r²SCAN+rVV10", "starting_structure": "a measured one from the Crystallography Open Database"}, "values": {"r²SCAN_gap_without_the_coupling_eV": 2.43, "r²SCAN_gap_with_the_coupling_eV": 2.41, "valence_top_at": "near k = (0.08, 0.42, 0.42)", "conduction_bottom_at": "zone-boundary point k = (0.5, 0, 0)", "valence_spin_splitting_meV": 0, "valence_spin_splitting_coefficient_α_eV_Å": 0, "conduction_spin_splitting_meV": 0, "conduction_spin_splitting_coefficient_α_eV_Å": 0}, "ground_state": {"method": "r²SCAN+rVV10", "program": "dft", "energy_above_hull_meV_per_atom": 252, "magnetic_order": "none"}, "notes_on_the_results": {"notes": ["Without the coupling, neither edge is a threefold level that lies clear of the other bands, so no split-off energy is given."]}, "run_times": {"this_property": ["r²SCAN single point, 2 runs (74 atoms): 11 s (12 k-points) and 33 s (60 k-points) on 16 vCPUs.", "r²SCAN single point with band energies, 2 runs (74 atoms, 12 k-points): 12 s (bands at 37 k-points) and 13 s (bands at 23 k-points) on 16 vCPUs.", "r²SCAN+SOC single point with band energies (74 atoms, 12 k-points, with a search for the band edges over many further k-points): 49 s on 16 vCPUs (AMD EPYC).", "Together these used 31 vCPU-minutes."]}}